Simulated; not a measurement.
{"series": "CHC(O)CHC(C)O* → CC(O)CHC(C)O* + H*, on the clean faces of conductors", "what_changes": "the face", "about": "These values are gathered from the members' own records, and the series may have further members that aren't given here. A pair of members is compared in the methods that have both. The methods disagree on it if two put it in opposite orders, each by more than any stated margin, and it's otherwise too close to tell if one is within that margin. Signs are counted likewise. A percentage is null where the mean size is within the margin. Agreement between methods doesn't show that they're right.", "quantities": [{"quantity": "the reaction's energy, in eV", "methods_and_checks": ["Plane-wave PAW DFT. rev-vdW-DF2 made the structures and vibrations, from starts that learned potentials proposed, and r²SCAN+rVV10, optB88-vdW and RPBE are single points on those structures. optB88-vdW is close kin to rev-vdW-DF2, so their agreement shows little, and RPBE has no dispersion, so it binds large fragments too weakly. A star marks what is adsorbed. Each fragment is alone in its cell on a clean face, where a film that grows is crowded and rough. Energies are electronic, with no zero-point energy unless they say so. Against 9 binding energies of H, O and small molecules on Ru, Rh and Ir, derived from measurements, the mean absolute error was 0.33 eV (29% of the mean size) in rev-vdW-DF2, 0.49 (43%) in r²SCAN+rVV10, 0.33 (29%) in optB88-vdW and 0.29 (25%) in RPBE. In rev-vdW-DF2, all of them were too strong. RPBE's error is mostly that of NH₃ and two alkanes, which it binds too weakly or not at all. In rev-vdW-DF2, 7 differences between them of over 0.2 eV (0.61 on average) were 25% off, and 100% had the right sign. So rev-vdW-DF2 missed our pass mark (0.2 eV and 25%, with differences under 50% off and 85% right in sign). Trends between faces are barely tested. No measured case had a halogen, a precursor or a large ligand, or was on Mo or a compound."], "members": [{"member": "Mo(111)", "rev-vdW-DF2": 0.1, "r²SCAN+rVV10": 0.07, "optB88-vdW": 0.19, "RPBE": 0.29}, {"member": "Rh(211)", "rev-vdW-DF2": -0.59, "r²SCAN+rVV10": -0.66, "optB88-vdW": -0.49, "RPBE": -0.63}], "agreement": {"margin": 0.05, "all methods but RPBE": {"on_each_member's_sign": {"agree": 2, "disagree": 0}, "on_each_pair's_order": {"agree": 1, "disagree": 0}}, "all methods": {"on_each_member's_sign": {"agree": 2, "disagree": 0}, "on_each_pair's_order": {"agree": 1, "disagree": 0}}, "r²SCAN+rVV10 against rev-vdW-DF2": {"on_each_member's_sign": {"agree": 2, "disagree": 0}, "on_each_pair's_order": {"agree": 1, "disagree": 0}, "mean_difference": -0.05, "mean_absolute_difference_as_percent_of_the_mean_size": 14.5, "mean_absolute_difference_in_changes_between_members_as_percent_of_their_mean_size": 5.8}, "optB88-vdW against rev-vdW-DF2": {"on_each_member's_sign": {"agree": 2, "disagree": 0}, "on_each_pair's_order": {"agree": 1, "disagree": 0}, "mean_difference": 0.095, "mean_absolute_difference_as_percent_of_the_mean_size": 27.5, "mean_absolute_difference_in_changes_between_members_as_percent_of_their_mean_size": 1.4}, "RPBE against rev-vdW-DF2": {"on_each_member's_sign": {"agree": 2, "disagree": 0}, "on_each_pair's_order": {"agree": 1, "disagree": 0}, "mean_difference": 0.075, "mean_absolute_difference_as_percent_of_the_mean_size": 33.3, "mean_absolute_difference_in_changes_between_members_as_percent_of_their_mean_size": 33.3}}}, {"quantity": "the barrier, as the rise from the reactants to the highest of them, the top and the products, in eV", "methods_and_checks": ["Plane-wave PAW DFT. rev-vdW-DF2 made the structures and vibrations, from starts that learned potentials proposed, and r²SCAN+rVV10, optB88-vdW and RPBE are single points on those structures. optB88-vdW is close kin to rev-vdW-DF2, so their agreement shows little, and RPBE has no dispersion, so it binds large fragments too weakly. A star marks what is adsorbed. Each fragment is alone in its cell on a clean face, where a film that grows is crowded and rough. Energies are electronic, with no zero-point energy unless they say so. Against 15 barriers of small molecules on Ru, Rh, Ir and NiAl, derived from measurements (three are those of functionals that match molecular beams, one of them RPBE), the mean absolute error was 0.41 eV (46% of the mean size) in rev-vdW-DF2, 0.50 (55%) in r²SCAN+rVV10, 0.35 (39%) in optB88-vdW and 0.16 (18%) in RPBE. On average rev-vdW-DF2 put the 7 from the gas 0.56 eV (77%) too low, the 5 splittings on the surface 0.29 eV (31%) too low and the 3 recombinations 0.28 eV (22%) too high. In rev-vdW-DF2, 29 differences between them of over 0.2 eV (0.87 on average) were 58% off, and 86% had the right sign. So rev-vdW-DF2 missed our pass mark (0.2 eV and 25%, with differences under 50% off and 85% right in sign). RPBE met it. Trends between faces are barely tested. No measured case had a halogen, a precursor or a large ligand, or was on Mo or a silicide."], "members": [{"member": "Mo(111)", "rev-vdW-DF2": 0.91, "r²SCAN+rVV10": 0.96, "optB88-vdW": 1.04, "RPBE": 1.05}, {"member": "Rh(211)", "rev-vdW-DF2": 0.54, "r²SCAN+rVV10": 0.52, "optB88-vdW": 0.62, "RPBE": 0.51}], "agreement": {"margin": 0.05, "all methods but RPBE": {"on_each_member's_sign": {"agree": 2, "disagree": 0}, "on_each_pair's_order": {"agree": 1, "disagree": 0}}, "all methods": {"on_each_member's_sign": {"agree": 2, "disagree": 0}, "on_each_pair's_order": {"agree": 1, "disagree": 0}}, "r²SCAN+rVV10 against rev-vdW-DF2": {"on_each_member's_sign": {"agree": 2, "disagree": 0}, "on_each_pair's_order": {"agree": 1, "disagree": 0}, "mean_difference": 0.015, "mean_absolute_difference_as_percent_of_the_mean_size": 4.8, "mean_absolute_difference_in_changes_between_members_as_percent_of_their_mean_size": 18.9}, "optB88-vdW against rev-vdW-DF2": {"on_each_member's_sign": {"agree": 2, "disagree": 0}, "on_each_pair's_order": {"agree": 1, "disagree": 0}, "mean_difference": 0.105, "mean_absolute_difference_as_percent_of_the_mean_size": 14.5, "mean_absolute_difference_in_changes_between_members_as_percent_of_their_mean_size": 13.5}, "RPBE against rev-vdW-DF2": {"on_each_member's_sign": {"agree": 2, "disagree": 0}, "on_each_pair's_order": {"agree": 1, "disagree": 0}, "mean_difference": 0.055, "mean_absolute_difference_as_percent_of_the_mean_size": 11.7, "mean_absolute_difference_in_changes_between_members_as_percent_of_their_mean_size": 45.9}}}]}